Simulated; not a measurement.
{"formula": "La4Cd3In", "space_group": "R-3m", "property": "Bader charges", "method": {"name": "r²SCAN, with Bader's analysis of the density", "program": "our DFT code", "known_error": "In our tests on over 100 crystals, our DFT code's and VASP's mean charges of an element differed by 0.01 e in the median, and by about 0.3 e at most, in perchlorates, where our DFT code's match a calculation with all the electrons."}, "notes": ["Sites are numbered by element in the order of the structure's list, and are given only where an element's atoms differ by 0.05 e or more.", "A Bader charge is not an oxidation state: in a salt it's usually smaller, and in an alloy it also counts how the atoms share the space.", "Our own script averages the atoms' charges, and gives any maximum of the density on a bond between two like atoms of a non-metal or metalloid to those atoms.", "Electrons between the atoms, as in an electride, count as an atom's unless the density has a maximum there."], "caution": "The crystal's structure or ground state is in some doubt; see the notes after the results.", "structure": {"cell": {"a": 5.574, "c": 27.315}, "sites": [["La", "6c", 0, 0, 0.1246], ["La", "6c", 0, 0, 0.3746], ["Cd", "3a", 0, 0, 0], ["Cd", "6c", 0, 0, 0.251], ["In", "3b", 0, 0, 0.5]], "relaxed_in": "r²SCAN", "starting_structure": "a calculated one from the Alexandria database"}, "values": {"mean_charges_e": {"La": 1.17, "Cd": -1.09, "In": -1.39}, "charges_of_unlike_sites_e": {"Cd1": -1.19, "Cd2": -1.04}, "mean_basin_volumes_Å3": {"La": 27.0, "Cd": 33.2, "In": 37.2}}, "ground_state": {"method": "r²SCAN", "program": "our DFT code", "energy_above_hull_meV_per_atom": 5, "magnetic_order": "ferromagnetic", "kind_of_order_is_decided_in_this_method": false}, "notes_on_the_results": {"notes": ["The remaining notes are on the crystal's structure and ground state.", "DFT often gives a metal weak moments that the real one lacks, so this one's may not be real."]}, "run_times": {"this_property": ["Our DFT code, r²SCAN single point with Bader charges (8 atoms, 392 k-points, spin-polarised): 29 s on 16 vCPUs (Intel Xeon)."]}}